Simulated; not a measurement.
{"formula": "Mg8PdAu2", "space_group": "C2/m", "property": "optical response and colour of a metal", "method": {"name": "r²SCAN", "program": "dft", "known_error": "In our tests on 21 metals, its reflectance near 633 nm missed the measured one by 4 percentage points in the median, but by 19 to 28 in copper, TiN and AuAl₂, and in an earlier test by 38 in VN."}, "notes": ["The spectrum is that of independent particles, without local fields or spin–orbit coupling. The free electrons' damping isn't calculated, but taken as 0.1 eV. The transitions between bands are smeared by 0.1 eV, and their lifetimes, which would smooth peaks and dips, are left out.", "A reflectance is a flat surface's at normal incidence, and the colour is that of its mirror reflection in daylight. They and ε are means over polarisations. The film is free-standing and has that mean ε, and the sunlight is AM1.5G. The sphere is far smaller than the wavelength, and a value for a range is a mean over photon energy. The dip is the lowest clear local minimum from 390 to 750 nm, and its place is only rough.", "The lowest plasmon is taken as the first energy at which ε₁ rises through zero with an ε₂ under 2, or under 5 if that zero is sharp. The strongest peak of energy loss can lie far higher. Over 8 eV ε₁ often grazes zero, so the plasmon can be many eV wide, and another zero could have counted. Its energy hasn't been tested against measurement."], "structure": {"cell": {"a": 15.324, "b": 4.591, "c": 6.513, "beta": 112.14}, "sites": [["Mg", "4i", 0.1026, 0, 0.4387], ["Mg", "4i", 0.164, 0, 0.9358], ["Mg", "4i", 0.3109, 0, 0.7325], ["Mg", "4i", 0.4782, 0, 0.2205], ["Pd", "2a", 0, 0, 0], ["Au", "4i", 0.3193, 0, 0.3197]], "relaxed_in": "r²SCAN", "starting_structure": "a calculated one from the Alexandria database"}, "values": {"unscreened_plasma_energy_of_free_electrons_eV": 6.24, "least_unscreened_plasma_energy_over_polarisations_eV": 5.46, "polarisation_of_plasmon_and_onset": "in the direction in which the crystal conducts best", "lowest_plasmon_eV": 10.28, "interband_onset_eV": null, "reflectance_percent": {"450 nm": 72, "550 nm": 77, "633 nm": 74, "650 nm": 73}, "permittivity_at_633_nm": {"ε1": -17, "ε2": 18}, "dip_in_reflectance": {"wavelength_nm": 700, "reflectance_percent": 72}, "interband_ε2": {"0.5 eV": 115, "0.75 eV": 50, "1 eV": 30, "1.25 eV": 20, "1.5 eV": 17, "2 eV": 17, "3 eV": 6.7, "5 eV": 2.2}, "plasmonic_quality_−ε1/ε2_at_633_nm": 0.94, "colour_CIELAB": {"L*": 90, "a*": -3, "b*": 3, "C*": 4}, "sunlight_absorbed_by_an_opaque_piece_percent": 21, "daylight_through_a_10_nm_film_percent": 25, "width_of_hyperbolic_range_eV": 0.0, "absorption_of_a_small_sphere_in_water_um2_per_um3": {"400 to 700 nm": 16, "700 to 1350 nm": 3.2}, "mean_interband_ε2_from_800_to_2500_nm": 39}, "ground_state": {"method": "r²SCAN", "program": "dft", "energy_above_hull_meV_per_atom": 32, "magnetic_order": "none"}, "notes_on_the_results": {"notes": ["The free electrons' plasma energy is 6.24 eV (6.6 at 10° from c, 6.6 along b and 5.5 nearly perpendicular to the bc plane). The plasmon is given for light polarised in the direction in which the crystal conducts best. With the transitions between bands, the lowest plasmon lies at 10.28 eV, where that polarisation's ε₁ rises through zero and ε₂, with the free electrons' part, is 1.0.", "For light polarised in the direction in which the crystal conducts best, the ε₂ of the transitions between bands is already over 1 at 0.3 eV, the lowest energy that is looked at, so no onset is given. A clear window, in which it stays under 1 just above the plasmon, is looked for only where the plasmon lies under 5 eV.", "At 633 nm, by axis, ε is −23 + 15i at 6° from a, −15 + 23i nearly perpendicular to the ab plane and −13 + 17i along b. Depending on the polarisation, the reflectance runs from 70 to 81%, a contrast of 11 points.", "Between 0.5 and 5 eV, a small sphere of it in water absorbs with its most prominent peak at 4.83 eV, where its cross-section for each volume is 217 μm² per μm³ and ε is −3.2 + 2.2i. The sphere's plasmon needs ε₁ near −3.5 and a small ε₂."]}, "run_times": {"this_property": ["r²SCAN single point with independent-particle optics (11 atoms, 336 k-points, 137 bands, k·p interpolation between the k-points): 54 s on 16 vCPUs (AMD EPYC)."]}}